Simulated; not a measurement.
{"formula": "Pa2PI2", "space_group": "P-3m1", "property": "magnetic ground state among collinear orders", "method": {"name": "r²SCAN+rVV10", "program": "dft", "known_error": "On compounds of Ce, Yb and the actinides in our tests, it told rightly whether a magnet has a net moment or is an antiferromagnet in 29 of 41, and gave moments to 30 of 43 that have no magnetic order. Its competing phases and elements may have used any of our builds. Put on one zero, their energies agreed within 0.13 meV per atom in nine of ten, but about one magnetic run in fifty ended in another state."}, "notes": ["The moments are spins alone, and a site's is that within a sphere whose radius is about 0.4 of its atom's shortest bond.", "Few compounds of Pa have been made, so a missing competing phase is likelier than usual.", "A partly filled 5f shell has several states in r²SCAN, and a calculation can end in one that is up to 0.1 eV per atom above the lowest, with another gap and another ranking of the magnetic orders. In our tests, r²SCAN's volumes for metals with moments on uranium, plutonium or americium ran from 6% too small to 15% too large.", "Without a U, r²SCAN+rVV10 can turn an insulating oxide or halide with moments into a metal."], "caution": "Some of these results are doubtful; see the notes after them.", "structure": {"cell": {"a": 4.077, "c": 10.517}, "sites": [["Pa", "2d", "1/3", "2/3", 0.1313], ["P", "1a", 0, 0, 0], ["I", "2d", "1/3", "2/3", 0.6648]], "relaxed_in": "r²SCAN+rVV10", "starting_structure": "a calculated one from the Open Quantum Materials Database"}, "values": {"magnetic_order": "ferromagnetic", "kind_of_order_is_decided_in_this_method": false, "net_moment_μB_per_formula_unit": 1.09, "magnetisation_T": 0.084, "site_moments_μB": {"Pa": 0.42}, "spin_polarisation_at_fermi_level_percent": -32, "list_of_orders": [{"order": "spins opposed in none of the Pa–Pa pairs at 3.63 Å and all at 8.10 Å", "energy_meV_per_magnetic_atom": -0.1}, {"order": "parallel spins", "energy_meV_per_magnetic_atom": 0}, {"order": "spins opposed in 2/3 of the Pa–Pa pairs at 3.63 Å and 2/3 at 8.10 Å", "energy_meV_per_magnetic_atom": 6.7}, {"order": "spins opposed in 2/3 of the Pa–Pa pairs at 3.63 Å and 1/3 at 8.10 Å", "energy_meV_per_magnetic_atom": 6.7}, {"order": "spins opposed in all of the Pa–Pa pairs at 3.63 Å and none at 8.10 Å (0.2 μB on Pa)", "energy_meV_per_magnetic_atom": 15.8}]}, "ground_state": {"method": "r²SCAN+rVV10", "program": "dft", "energy_above_hull_meV_per_atom": 5}, "notes_on_the_results": {"notes": ["By their coarse meshes of k-points, the list's energies can be several meV off.", "The polarisation is averaged over about 0.1 eV, and is negative since it favours the minority spin.", "The moments on protactinium are the spins alone, without the orbital moment, which opposes the spin and is usually as large or larger. The real moments on protactinium, and their order, may be quite different, and in many such metals they vanish.", "The magnetic order is undecided, since the lowest states are too close to rank with confidence. One of them has opposed spins and no net moment, and the values are for another. DFT often gives a metal weak moments that the real one lacks, so this one's may not be real.", "No state is clearly lower than this one, of those found from ten collinear starts. The list's distances and energies, per Pa, are from rougher runs with fewer k-points, on the structure relaxed from parallel spins. With the two compared states relaxed and with the full k-points, the best other state lies 0.1 meV per Pa lower. That is so slight that parallel spins are shown by convention. The list leaves out further states, from +12.6 up.", "Spin–orbit coupling, which is left out, splits the 5f bands of protactinium, and DFT can miss strong correlation in them, so the real states at the Fermi level may be quite different.", "Its bands and formation energy have no values with spin–orbit coupling, since the further runs for that didn't find the crystal's magnetic state again.", "The sizes of their spin moments in μB with the coupling, and in brackets without it, are: Pa 0.08 (0.42), net 0.21 (1.09) per formula unit."]}}